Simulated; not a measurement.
{"formula": "Sr2Ru3O10", "space_group": "P-1", "property": "a calculation that gave no result", "of": {"calculation": "a slab", "settings": {"faces": 3, "most_electrons": 2100, "hybrid_electrons": 1200, "states": true, "thickness": 12, "hybrid": false}, "face": "(2 0 1)", "cut": "2 of 2"}, "method": {"name": "a slab, for the crystal as relaxed in r²SCAN", "program": "dft"}, "notes": ["The remaining notes are on the crystal's structure and ground state.", "r²SCAN can choose the wrong magnetic order, or give one to a crystal that really has none."], "caution": "The crystal's structure or ground state is in some doubt; see the notes after the results.", "structure": {"cell": {"a": 5.69, "b": 7.698, "c": 9.467, "alpha": 69.17, "beta": 73.08, "gamma": 89.65}, "sites": [["Sr", "2i", 0.1117, 0.7286, 0.2799], ["Sr", "2i", 0.2124, 0.3031, 0.0789], ["Ru", "2i", 0.2641, 0.0022, 0.4993], ["Ru", "2i", 0.3165, 0.9743, 0.8676], ["Ru", "2i", 0.4098, 0.5181, 0.6687], ["O", "1a", 0, 0, 0], ["O", "1d", 0.5, 0, 0], ["O", "2i", 0.0139, 0.1659, 0.4668], ["O", "2i", 0.1217, 0.5369, 0.7961], ["O", "2i", 0.1485, 0.9702, 0.721], ["O", "2i", 0.2798, 0.721, 0.9685], ["O", "2i", 0.2841, 0.5067, 0.5036], ["O", "2i", 0.36, 0.0271, 0.2772], ["O", "2i", 0.3601, 0.2571, 0.7726], ["O", "2i", 0.3705, 0.4599, 0.2363], ["O", "2i", 0.4774, 0.8, 0.5481]], "relaxed_in": "r²SCAN", "starting_structure": "a calculated one from the Alexandria database"}, "ground_state": {"method": "r²SCAN", "program": "dft", "energy_above_hull_meV_per_atom": 47, "magnetic_order": "antiferromagnetic"}, "notes_on_the_results": {"notes": ["The slab of (2 0 1) gave no values. A run needed more time or memory than it was given.", "The remaining notes are on the crystal's structure and ground state.", "The crystal's relaxation began in space group C2/m with 30 atoms in the primitive cell, and didn't keep that symmetry.", "Without a U, the gap in r²SCAN of a compound with moments on an open d shell can be several times too narrow.", "The ground state leaves out spin–orbit coupling, which is strong on Ru, and can change or remove the moments, and with them the order and any gap."]}, "run_times": {"this_calculation": ["The learned potential PET-OMat, first guess at the structure, which DFT may not use (30 atoms): 11 s on 4 vCPUs (Intel Xeon).", "The learned potential PET-OMat, screening and relaxations of candidate slabs, 5 runs: from 11 s (at most 96 atoms) to 8.5 min (at most 96 atoms, 12 faces) on 16 vCPUs (Intel Xeon), summing to 22 min.", "r²SCAN relaxation in a fixed cell, 3 runs (spin-polarised, cell with vacuum): from 4.3 min (60 atoms, 28 k-points, 9 steps) to 14 min (120 atoms, 15 k-points, 11 steps) on 16 vCPUs, summing to 26 min.", "r²SCAN single point, 5 runs (spin-polarised): from 3.8 min (60 atoms, 60 k-points, cell with vacuum) to 9.8 min (30 atoms, 736 k-points) on 16 vCPUs, summing to 30 min.", "r²SCAN single point (120 atoms, 32 k-points, spin-polarised, cell with vacuum): 17 min on 32 vCPUs (Intel Xeon).", "r²SCAN relaxation in a fixed cell, with its SCF unconverged, 2 runs (120 atoms, 15 k-points, spin-polarised, cell with vacuum): 2.1 to 4.9 h each on 32 vCPUs (Intel Xeon).", "r²SCAN relaxation in a fixed cell, out of memory (120 atoms, 15 k-points, spin-polarised, cell with vacuum): 3 s on 32 vCPUs (AMD EPYC).", "Together these used 254 vCPU-hours."]}}